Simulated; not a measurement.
{"formula": "ScHfZrAl", "space_group": "Pmmm", "property": "electric field gradients and quadrupole couplings", "method": {"name": "r²SCAN", "program": "dft", "known_error": "In our tests on 74 crystals, 83 quadrupole couplings of various elements lay typically 10% from the measured ones, and within 25% four times in five, though small ones can be far off."}, "notes": ["The gradients are for atoms at rest. Vzz is the tensor's principal value of largest size. A coupling is the size of eQVzz/h, for the isotope's tabulated quadrupole moment Q (Stone, IAEA, INDC(NDS)-0833, 2021).", "Spin–orbit coupling is left out, which can move the gradients at and beside Hf. In our tests it moved some heavy elements' by next to nothing, and Bi's in Bi₂Se₃ by over half."], "caution": "Some of these results are doubtful; see the notes after them.", "values": {"sites": {"Sc": {"Vzz_1e21_V_per_m2": 0.26, "asymmetry": 0.47, "isotope": "45Sc", "quadrupole_coupling_size_MHz": 1.38, "highest_NQR_line_MHz": 0.288}, "Hf": {"Vzz_1e21_V_per_m2": -5.82, "asymmetry": 0.23, "isotope": "177Hf", "quadrupole_coupling_size_MHz": 475, "highest_NQR_line_MHz": 101}, "Zr": {"Vzz_1e21_V_per_m2": -3.57, "asymmetry": 0.65, "isotope": "91Zr", "quadrupole_coupling_size_MHz": 15.2, "highest_NQR_line_MHz": 4.26}, "Al": {"Vzz_1e21_V_per_m2": -0.25, "asymmetry": 0.47, "Vzz_axis": "along a", "isotope": "27Al", "quadrupole_coupling_size_MHz": 0.872, "highest_NQR_line_MHz": 0.252}}}, "structure": {"cell": {"a": 4.365, "b": 4.338, "c": 4.37}, "sites": [["Sc", "1a", 0, 0, 0], ["Hf", "1d", 0.5, 0, 0.5], ["Zr", "1f", 0.5, 0.5, 0], ["Al", "1g", 0, 0.5, 0.5]], "relaxed_in": "r²SCAN", "starting_structure": "a calculated one from the Alexandria database"}, "ground_state": {"method": "r²SCAN", "program": "dft", "energy_above_hull_meV_per_atom": 63, "magnetic_order": "none"}, "notes_on_the_results": {"notes": ["By Löwdin's projections, Al's p orbital along the axis of Vzz holds 0.87 electrons, and the two across it 0.88 each on average. These counts move charge from anions to cations, so they compare only between sites with like neighbours, and to about 0.03 electron. In our tests an imbalance of under 0.2 electron followed the gradient poorly.", "At Sc, Hf and Zr, a coarser mesh of k-points may change the gradient by up to a quarter, or by 0.04 × 10²¹ V/m² where it is small."]}, "run_times": {"this_property": ["r²SCAN single point with electric field gradients, 2 runs (4 atoms): 7 s (4,394 k-points) and 24 s (11,664 k-points) on 16 vCPUs (AMD EPYC).", "r²SCAN single point (4 atoms, 2,592 k-points): 30 s on 4 vCPUs (AMD EPYC).", "Together these used 10 vCPU-minutes."]}}